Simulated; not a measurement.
{"formula": "Rb2CrMoN4", "space_group": "R3", "property": "magnetic ground state among collinear orders", "method": {"name": "r²SCAN", "program": "dft", "known_error": "On insulators without a U in our tests, it told rightly whether a magnet has a net moment or is an antiferromagnet in 124 of 135, missed measured ordered moments by 0.4 μB on average, and gave an order to 9 of 22 that really have none. Its competing phases and elements may have used any of our builds. Put on one zero, their energies agreed within 0.13 meV per atom in nine of ten, but about one magnetic run in fifty ended in another state."}, "notes": ["The moments are spins alone, and a site's is that within a sphere whose radius is about 0.4 of its atom's shortest bond.", "A label such as N2 counts that element's sites, in the structure's order.", "One of its competing phases is an azide, and r²SCAN makes azides too stable beside N₂. So an azide can seem stable though the real one would release energy by giving off N₂."], "caution": "Some of these results are doubtful; see the notes after them.", "structure": {"cell": {"a": 5.817, "c": 14.485}, "sites": [["Rb", "3a", 0, 0, 0], ["Rb", "3a", 0, 0, 0.2559], ["Cr", "3a", 0, 0, 0.5021], ["Mo", "3a", 0, 0, 0.7541], ["N", "3a", 0, 0, 0.6262], ["N", "9b", 0.0056, 0.5754, 0.1286]], "relaxed_in": "r²SCAN", "starting_structure": "a calculated one from the Open Quantum Materials Database"}, "values": {"magnetic_order": "antiferromagnetic", "kind_of_order_is_decided_in_this_method": true, "net_moment_μB_per_formula_unit": 0.0, "site_moments_μB": {"Cr": [1.2, -1.2], "Mo": [0.08, -0.08], "N2": [0.05, -0.05], "N1": [0.06, -0.06]}, "list_of_orders": [{"order": "the ground state's order (spins opposed in half of the Cr–Cr pairs at 5.86 Å)", "energy_meV_per_magnetic_atom": -44}, {"order": "spins opposed in 2/3 of the Cr–Cr pairs at 5.86 Å", "energy_meV_per_magnetic_atom": -33}, {"order": "parallel spins", "energy_meV_per_magnetic_atom": 0}, {"order": "no moments", "energy_meV_per_magnetic_atom": 251}]}, "ground_state": {"method": "r²SCAN", "program": "dft", "energy_above_hull_meV_per_atom": 26}, "notes_on_the_results": {"notes": ["By their coarse meshes of k-points, the list's energies can be several meV off.", "The crystal's relaxation began in space group I-4 with 8 atoms in the primitive cell, and didn't keep that symmetry.", "Spins are parallel out to 5.82 Å, and opposed in all of the Cr–Cr pairs at 5.88 Å and in all at 8.27 Å. The spins form alternating (001) layers, 4.8 Å apart.", "This is the lowest state found from nine collinear starts. The list's distances and energies, per Cr, are from rougher runs with fewer k-points, on the structure relaxed from parallel spins. With the two compared states relaxed and with the full k-points, this state lies 69 meV per Cr below parallel spins.", "Calculated moments can open a gap as narrow as this crystal's in one that is really a metal, as r²SCAN's do in TaSe₂, though a real gap may also be wider."]}}